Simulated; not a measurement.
{"formula": "Sc3PtCu2", "space_group": "P-3m1", "property": "orbital make-up of the electronic states", "method": {"name": "r²SCAN, with Löwdin's projections of the states", "program": "our DFT code", "known_error": "In our tests on 61 crystals, our DFT code and VASP agreed within 0.05 eV on a centre and 1 point on a share nine times in ten, but another choice of orbitals often changes a share by 10 to 60% of itself, and typically moves a centre by 0.1 eV, or by 0.3 for an early metal's d and 0.7 for a metal's p."}, "notes": ["Our DFT code projects the states on free atoms' orbitals, made orthogonal by Löwdin's method, and our own script averages over energy, so counts and shares are approximate.", "A shell's centre is the mean energy of the middle 80% of its filled states, over all its element's atoms, and its marks are the means around their 10% and 90% points. Its count includes its share of the bonds, so a formally empty shell has one too.", "Energies are from the Fermi level, and states are counted down to −12 eV, or −17 for Sc 3d. A shell may have gaps between its marks, so its centre is a mean and needn't be a level. Weight in a distant band can pull a mark far out, and the centre too.", "Densities of states are of both spins, and are converged to about 5%, except beside narrow peaks and in dips. Those at the Fermi level are averaged over about 0.1 eV, so beside a steep edge they take in its tail.", "The rest of the states lies in shells that aren't named, such as most elements' outer s, or in no orbital, as between the atoms. Most metals' empty p shells aren't projected on, so their neighbours' counts and shares take in part of that weight.", "The d shell of Sc is wide enough to take in part of the neighbours' states, so its weight in the filled states and at the Fermi level can be too high.", "These states are calculated without spin–orbit coupling, which would split Pt 5d."], "structure": {"cell": {"a": 4.595, "c": 11.285}, "sites": [["Sc", "2c", 0, 0, 0.2489], ["Sc", "2d", "1/3", "2/3", 0.0834], ["Sc", "2d", "1/3", "2/3", 0.5843], ["Pt", "2d", "1/3", "2/3", 0.3355], ["Cu", "1a", 0, 0, 0], ["Cu", "1b", 0, 0, 0.5], ["Cu", "2d", "1/3", "2/3", 0.8393]], "relaxed_in": "r²SCAN", "starting_structure": "a calculated one from the Alexandria database"}, "values": {"filled_shells": {"Sc 3d": {"electrons_per_atom": 1.9, "centre_eV": -2.27, "lower_mark_eV": -4.6, "upper_mark_eV": -0.3}, "Pt 5d": {"electrons_per_atom": 9.0, "centre_eV": -3.99, "lower_mark_eV": -4.7, "upper_mark_eV": -2.7}, "Cu 3d": {"electrons_per_atom": 9.7, "centre_eV": -3.28, "lower_mark_eV": -3.9, "upper_mark_eV": -2.7}}, "states_at_the_fermi_level_per_eV_per_atom": 0.61, "mean_states_per_eV_per_atom_in_ranges_from_the_fermi_level": {"−1.5 to 0 eV": 0.53, "−0.3 to 0 eV": 0.64, "0 to 0.3 eV": 0.59, "0 to 1.5 eV": 0.92}, "shares_at_the_fermi_level_percent": {"Sc 3d": 57, "Cu 3d": 6, "Pt 5d": 5, "the rest": 31}, "states_at_the_fermi_level_per_eV_per_atom_of_its_element": {"Sc 3d": 0.7, "Pt 5d": 0.18, "Cu 3d": 0.12}}, "ground_state": {"method": "r²SCAN", "program": "our DFT code", "energy_above_hull_meV_per_atom": 0, "magnetic_order": "none"}, "notes_on_the_results": {"notes": ["Within 1.5 eV of the Fermi level the density of states, per eV and atom and averaged over about 0.1 eV, is highest (1.56) at the upper end of that range. Within 1.5 eV of the Fermi level it is lowest (0.29) at the lower end of that range."]}, "run_times": {"this_property": ["Our DFT code, r²SCAN single point with density of states (12 atoms, 324 k-points, 1,734-point k-mesh for the density of states): 25 s on 16 vCPUs (AMD EPYC)."]}}